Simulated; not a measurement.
{"formula": "TlTi5Se8", "space_group": "C2/m", "property": "magnetic ground state among collinear orders", "method": {"name": "r²SCAN", "program": "dft", "known_error": "On metals with no moment on V to Ni or in an f shell in our tests, it told rightly whether a magnet has a net moment or is an antiferromagnet in 4 of 7, gave moments to 7 of 18 that have no magnetic order, and made weak magnets' moments several times too large. Its competing phases and elements may have used one too. Put on one zero, their energies agreed within 0.13 meV per atom in nine of ten, but about one magnetic run in fifty ended in another state."}, "notes": ["The moments are spins alone, and a site's is that within a sphere whose radius is about 0.4 of its atom's shortest bond.", "A label such as Ti1 counts that element's sites, in the structure's order.", "The values with spin–orbit coupling rest on a further run, with no atom moved and the spins started along c. All the others leave it out.", "The polarisation is averaged over about 0.1 eV.", "Without a U, r²SCAN can turn an insulating sulfide or selenide with moments into a metal, as r²SCAN did GaV₄S₈ in our tests, though most such metals had no gap in HSE06 either.", "r²SCAN can give a metal moments that are too large, or that the real one lacks, and can choose the wrong order."], "caution": "Some of these results are doubtful; see the notes after them.", "values": {"magnetic_order": "ferromagnetic", "kind_of_order_is_decided_in_this_method": false, "net_moment_μB_per_formula_unit": 3.93, "magnetisation_T": 0.15, "site_moments_μB": {"Ti1": 0.57, "Ti2": 0.52, "Ti3": 0.78, "Se1": -0.04, "Se3": -0.05}, "spin_polarisation_at_fermi_level_percent": 33, "with_spin_orbit": {"sizes_of_spin_moments_μB": {"Ti": {"from": 0.56, "to": 0.78}}, "net_spin_moment_μB_per_formula_unit": 4.13}, "without_it_on_the_same_k_points": {"sizes_of_spin_moments_μB": {"Ti": {"from": 0.56, "to": 0.79}}, "net_spin_moment_μB_per_formula_unit": 4.14}, "list_of_orders": [{"order": "parallel spins", "energy_meV_per_magnetic_atom": 0}, {"order": "spins opposed in half of the Ti2–Ti3 pairs at 3.25 Å, none of the Ti2–Ti2 pairs at 4.12 Å and half of the Ti1–Ti3 pairs at 4.81 Å", "energy_meV_per_magnetic_atom": 2.3}, {"order": "spins opposed in half of the Ti2–Ti3 pairs at 3.25 Å, all of the Ti2–Ti2 pairs at 4.12 Å and half of the Ti1–Ti3 pairs at 4.81 Å", "energy_meV_per_magnetic_atom": 3.6}, {"order": "spins opposed in all of the Ti2–Ti3 pairs at 3.25 Å, none of the Ti2–Ti2 pairs at 4.12 Å and all of the Ti1–Ti3 pairs at 4.81 Å", "energy_meV_per_magnetic_atom": 5.1}]}, "structure": {"cell": {"a": 18.874, "b": 3.624, "c": 9.179, "beta": 103.95}, "sites": [["Tl", "2a", 0, 0, 0], ["Ti", "2d", 0, 0.5, 0.5], ["Ti", "4i", 0.1505, 0, 0.4894], ["Ti", "4i", 0.2094, 0, 0.8519], ["Se", "4i", 0.0733, 0, 0.674], ["Se", "4i", 0.261, 0, 0.3425], ["Se", "4i", 0.3391, 0, 1.0021], ["Se", "4i", 0.4143, 0, 0.6831]], "relaxed_in": "r²SCAN", "starting_structure": "a measured one from the Crystallography Open Database"}, "ground_state": {"method": "r²SCAN", "program": "dft", "energy_above_hull_meV_per_atom": 0}, "notes_on_the_results": {"notes": ["By their coarse meshes of k-points, the list's energies can be several meV off.", "One compound that might be among its lowest competing phases, TlTi₁₂Se₁₆ (structure by analogy, space group P-1, with 29 atoms in its primitive cell), went uncalculated, so the energy above the hull may be too low.", "The magnetic order is undecided, since the lowest states are too close to rank with confidence. One of them has a net moment of 1.8 μB per formula unit, and the values are for another.", "This is the lowest state found from 32 collinear starts. The list's distances and energies, per Ti, are from rougher runs with fewer k-points, on the structure relaxed from parallel spins. With the two compared states relaxed and with the full k-points, the best other state lies 1.5 meV per Ti higher. The list leaves out further states, from +3.6 up.", "It isn't a half-metal: the minority spin has a gap of 0.65 eV, but the Fermi level lies 0.29 eV above it."]}}